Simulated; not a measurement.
{"step": "CH3NCH* → CH3N* + CH*", "face": "Ti₅Si₃(0001)", "about": "Part of a network of reactions for the thermal atomic layer deposition of Ti5Si3 on itself. The slab was cut from the crystal at rev-vdW-DF2's lattice (a = 7.444, c = 5.105 Å), and is 7.7 Å thick, with its lowest 53% of atoms held and Si and Ti outermost. In rev-vdW-DF2 it had the lowest surface energy of 13 endings of 3 low-index faces that aren't polar, each in its smallest cell, at chemical potentials midway between those of the film's equilibria with its two neighbouring solids. It's a magnet in rev-vdW-DF2, with up to 0.3 μB on an atom, and the learned potentials that proposed its structures take no spin. In rev-vdW-DF2's tests of this slab with Cl, CO and an adatom, a finer k-mesh than the energies' moved an energy of adsorption by up to 0.005 eV (0.2%), and more held layers by 0.08 eV (3.8%), where the percentages are of those energies' mean size. The moments lie in the slab's held underside, and the calculated crystal has none. They vary by a few μB a cell with the method and the k-mesh, at little cost in energy. r²SCAN+rVV10 would make the clean slab a stronger magnet, and 10 meV an atom lower than without spin, but that state isn't used.", "method": "Plane-wave PAW DFT in our DFT code. rev-vdW-DF2 made the structures and vibrations, from starts that learned potentials proposed, and r²SCAN+rVV10, optB88-vdW and RPBE are single points on those structures. optB88-vdW is close kin to rev-vdW-DF2, so their agreement shows little, and RPBE has no dispersion, so it binds large fragments too weakly. A star marks what is adsorbed. Each fragment is alone in its cell on a clean face, where a film that grows is crowded and rough. Energies are electronic, with no zero-point energy unless they say so. The slab is Ti54Si36, with its lowest 48 atoms held, in a cell of 1.44 nm² by 25 Å, with a dipole correction. Its k-mesh is 2×2 shifted for structures and 3×3 shifted for energies, which are extrapolated from a Gaussian smearing of 0.2 eV. Each energy had a search for lower electronic states. rev-vdW-DF2's also tested for a magnet, and the other methods have spin only where it found one. Wavenumbers are with the slab held still, so by the reduced mass the stretch of a bond to one of its atoms is too low, by up to about half where that atom is much the lighter. Reactants and products are each at their lowest found, and apart, from runs that aren't among those timed here. Atoms count as bonded within 1.22 times the sum of their covalent radii plus 0.1 Å, and hollows of different stacking aren't told apart.", "search": "The learned potential PET-MAD began 18 scans and 40 guesses with the bonds half made, and refined the lowest, which it also tried at 24 other places. Another learned potential climbed from 32 copies of the lowest tops. DFT tried 1 of the lowest paths, and a lower one may exist. Moves between sites and conformers are taken to be faster than the step. One calculator jumped between all these structures, which is the likely cause of any warning on its trajectory's energy.", "known_errors": ["Against 15 barriers of small molecules on Ru, Rh, Ir and NiAl, derived from measurements (three are those of functionals that match molecular beams, one of them RPBE), the mean absolute error was 0.41 eV (46% of the mean size) in rev-vdW-DF2, 0.50 (55%) in r²SCAN+rVV10, 0.35 (39%) in optB88-vdW and 0.16 (18%) in RPBE. On average rev-vdW-DF2 put the 7 from the gas 0.56 eV (77%) too low, the 5 splittings on the surface 0.29 eV (31%) too low and the 3 recombinations 0.28 eV (22%) too high. In rev-vdW-DF2, 29 differences between them of over 0.2 eV (0.87 on average) were 58% off, and 86% had the right sign. So rev-vdW-DF2 missed our pass mark (0.2 eV and 25%, with differences under 50% off and 85% right in sign). RPBE met it. Trends between faces are barely tested. No measured case had a halogen, a precursor or a large ligand, or was on Mo or a silicide.", "A random 162 steps were searched again on PET-MAD alone, about three times as hard and from another seed. In rev-vdW-DF2 its top was over 0.1 eV lower (about 14% of a typical barrier) in 24, and that much higher in 11. Only 10 of the lower ones were converged saddles that lead to the products, and those were at most 0.5 eV lower.", "As a test of the program alone, VASP made r²SCAN+rVV10 single points on the same structures for 1099 steps of smaller fragments without spin. Its barriers differed from our DFT code's by a mean 0.004 eV (0.6% of their mean size), and by at most 0.03."], "outcome": "The top is a saddle that was converged on DFT's forces, with a negative curvature along its mode. DFT relaxations from its two sides gave the structures before and after it. Those could stop at 0.05 eV/Å, so either may be a shelf and no true minimum.", "top_above_the_reactants_eV": {"rev-vdW-DF2": 1.11, "r²SCAN+rVV10": 1.13, "optB88-vdW": 1.05, "RPBE": 1.1, "range": "0.08 eV, 7% of their mean size (0.08 eV without RPBE)"}, "reaction_energy_eV": {"rev-vdW-DF2": -1.08, "r²SCAN+rVV10": -1.23, "optB88-vdW": -1.12, "RPBE": -1.05, "range": "0.18 eV, 16% of their mean size (0.15 eV without RPBE)", "signs": "agree"}, "rates": {"about": "By transition-state theory, at kT/h over the highest in free energy of the top and the two sides, with no tunnelling, diffusion or count of equivalent paths. Where two fragments meet, a constant is per site, and is to be multiplied by both coverages. The adsorbate's atoms vibrate harmonically on a rigid slab, with imaginary modes and those under 50 cm⁻¹ raised to that, which understates the entropy of what is loosely bound.", "°C": [200, 300, 400], "forward": {"rev-vdW-DF2_zero_point_change_to_the_top_eV": -0.1, "rev-vdW-DF2_prefactor_over_the_top_at_300_°C_per_s": "1.3e+13", "log10_rate_constant_per_s": {"rev-vdW-DF2": [2.3, 4.2, 5.6], "r²SCAN+rVV10": [2.0, 4.0, 5.4], "optB88-vdW": [2.9, 4.8, 6.1], "RPBE": [2.3, 4.3, 5.7], "range": [0.9, 0.8, 0.7], "range_without_RPBE": [0.9, 0.8, 0.7]}}, "backward": {"rev-vdW-DF2_zero_point_change_to_the_top_eV": 0.02, "rev-vdW-DF2_prefactor_over_the_top_at_300_°C_per_s": "4.2e+12", "log10_rate_constant_per_s": {"rev-vdW-DF2": [-10.9, -6.8, -3.9], "r²SCAN+rVV10": [-12.8, -8.3, -5.2], "optB88-vdW": [-10.7, -6.7, -3.8], "RPBE": [-10.6, -6.5, -3.7], "range": [2.2, 1.8, 1.5], "range_without_RPBE": [2.1, 1.6, 1.4]}}}, "in_rev-vdW-DF2": {"apart": {"CH3NCH*": "C to 1 Si and 2 Ti; N to 3 Ti; C to 1 Ti", "CH3N*": "C to 1 Ti; H to 1 Ti; N to 3 Ti", "CH*": "C to 1 Si and 3 Ti"}, "along_the_path": {"before": {"eV_against_the_top_on_the_structures_mesh": -1.12, "parting_C1–N3_Å": 1.42, "bonded": "C to 1 Si and 2 Ti; N to 3 Ti; C to 1 Ti"}, "top": {"eV_against_the_top_on_the_structures_mesh": 0.0, "parting_C1–N3_Å": 2.15, "bonded": "C to 1 Si and 2 Ti; N to 3 Ti; C to 1 Ti"}, "after": {"eV_against_the_top_on_the_structures_mesh": -1.16, "parting_C1–N3_Å": 3.38, "bonded": "C to 2 Si and 2 Ti; N to 3 Ti; C to 1 Ti; H to 1 Ti"}}, "at_the_top": {"bonds_to_the_slab_Å": {"C1–Si(s)": [1.86], "C1–Ti(s)": [1.99, 2.57], "N3–Ti(s)": [1.98, 1.98, 2.32], "C4–Ti(s)": [2.51]}, "own_bonds_Å": {"C1–H2": 1.1, "N3–C4": 1.45, "C4–H5": 1.1, "C4–H6": 1.1, "C4–H7": 1.14}, "bader_charge_e": -1.99, "bader_charges_e": {"C1": -1.17, "H2": 0.06, "N3": -1.23, "C4": 0.31, "H5": 0.05, "H6": 0.04, "H7": -0.04}, "work_function_eV": {"clean": 4.54, "with_it": 4.18}, "d_band_centre_of_the_bonded_atoms_when_clean_eV": 0.95, "moment_of_the_cell_μB": {"clean": 2.07, "with_it": 2.35}, "largest_move_of_a_slab_atom_Å": 0.27, "wavenumbers_cm-1": "242i 149 174 227 278 340 401 486 565 680 801 1026 1060 1108 1344 1407 1484 2562 2938 2995 3035", "structure_Å": "C1 0.00 0.00 1.24; H2 -0.29 0.11 2.30; N3 -0.70 -2.01 0.94; C4 -0.58 -2.76 2.17; H5 0.22 -2.37 2.82; H6 -1.53 -2.83 2.72; H7 -0.26 -3.84 1.96; Ti(s) -1.96 -0.92 -0.14; Ti(s) 1.09 -0.97 -0.10; Si(s) -0.47 1.19 -0.12; Ti(s) -0.37 -3.61 -0.19"}}, "doubts": ["Some of these results are doubtful; see the notes after them."], "notes_on_the_results": {"doubts": ["CH3NCH* has no spin in r²SCAN+rVV10, which would make the slab a stronger magnet. Its energy includes rev-vdW-DF2's change with spin less the clean slab's, of -0.01 eV.", "CH3NCH* had the program's warning on its electronic state: unconfirmed state.", "CH3N* has no spin in r²SCAN+rVV10, which would make the slab a stronger magnet. Its energy includes rev-vdW-DF2's change with spin less the clean slab's, of -0.02 eV.", "CH3N* had the program's warning on its electronic state: unconfirmed state.", "CH* has no spin in r²SCAN+rVV10, which would make the slab a stronger magnet. Its energy includes rev-vdW-DF2's change with spin less the clean slab's, of -0.02 eV.", "CH* had the program's warning on its electronic state: unconfirmed state.", "The top has no spin in r²SCAN+rVV10, which would make the slab a stronger magnet. Its energy includes rev-vdW-DF2's change with spin less the clean slab's, of -0.01 eV.", "The top had the program's warning on its electronic state: unconfirmed state."]}, "run_times": ["a search for a fragment's poses with the learned potential PET-MAD (97 atoms): 847 s on 16 vCPUs (AMD EPYC).", "a search for a step's saddles with the learned potential PET-MAD (97 atoms): 1,201 s on 16 vCPUs (AMD EPYC).", "rev-vdW-DF2 search for a saddle and its ends in our DFT code, with the learned potential PET-MAD choosing the steps (97 atoms): 3,729 s on 16 vCPUs (Intel Xeon).", "rev-vdW-DF2 relaxation of a slab in our DFT code (90 atoms): 360 s on 16 vCPUs (AMD EPYC).", "rev-vdW-DF2 single point on a slab in our DFT code, with a search for lower electronic states, 5 runs (90 to 97 atoms): 38 to 9,352 s each on 16 vCPUs (AMD EPYC, Intel Xeon).", "r²SCAN+rVV10 single point on a slab in our DFT code, with a search for lower electronic states, 2 runs (90 to 97 atoms): 334 to 491 s each on 16 vCPUs (Intel Xeon).", "optB88-vdW single point on a slab in our DFT code, with a search for lower electronic states, 2 runs (90 to 97 atoms): 726 to 889 s each on 16 vCPUs (AMD EPYC).", "RPBE single point on a slab in our DFT code, with a search for lower electronic states, 2 runs (90 to 97 atoms): 1,175 to 1,285 s each on 16 vCPUs (AMD EPYC).", "searches for saddles and their ends with a learned potential, and not DFT (97 atoms): 22 s on one shared H100.", "rev-vdW-DF2 force constants of an adsorbate by finite differences in our DFT code, 2 runs (97 atoms): 726 to 1,059 s each on 16 vCPUs (AMD EPYC)."]}